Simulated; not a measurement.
{"formula": "YScMg14", "space_group": "P4/mmm", "property": "relaxed structure and formation energy", "method": {"name": "r²SCAN", "program": "dft", "known_error": "On alloys and other crystals with few anions or none in our tests, it missed measured formation enthalpies by 0.05 eV per atom and volumes by 1.5% on average. Its competing phases and elements may have used any of our builds. Put on one zero, their energies agreed within 0.13 meV per atom in nine of ten, but about one magnetic run in fifty ended in another state."}, "notes": ["A learned potential took the relaxation's first steps, and DFT finished it. No distortion of lower symmetry was looked for, except any that an order of spins or orbitals brings, so the crystal may be unstable against one.", "The hull is built from a list of measured and predicted phases of these elements, in the same method. Most of those were relaxed by a learned potential and then loosely by DFT, which in a few left the potential's cell as it was.", "In our tests the cohesive energies of 22 transition metals missed by 0.4 eV per atom on average, and a compound carries its elements' errors in proportion.", "The states at the Fermi level are averaged over about 0.1 eV.", "A label such as Mg1 counts that element's sites, in the structure's order.", "The formation energy is relative to hcp Y (ferromagnetic in r²SCAN, unlike the real metal; the moments lower that metal by about 40 meV per Y atom), hcp Sc (ferromagnetic in r²SCAN, unlike the real metal; the moments lower that metal by about 40 meV per Sc atom) and hcp Mg.", "Our list of phases has no other structure of this formula, so none was compared."], "structure": {"cell": {"a": 6.895, "c": 7.803}, "sites": [["Y", "1a", 0, 0, 0], ["Sc", "1c", 0.5, 0.5, 0], ["Mg", "1b", 0, 0, 0.5], ["Mg", "1d", 0.5, 0.5, 0.5], ["Mg", "2e", 0, 0.5, 0.5], ["Mg", "2f", 0, 0.5, 0], ["Mg", "8r", 0.2544, 0.2544, 0.2592]], "relaxed_in": "r²SCAN", "before_relaxation": {"source": "a calculated one from the Alexandria database", "space_group": "P4/mmm", "cell": {"a": 6.9, "c": 7.864}, "sites": [["Y", "1a", 0, 0, 0], ["Sc", "1c", 0.5, 0.5, 0], ["Mg", "1b", 0, 0, 0.5], ["Mg", "1d", 0.5, 0.5, 0.5], ["Mg", "2e", 0, 0.5, 0.5], ["Mg", "2f", 0, 0.5, 0], ["Mg", "8r", 0.2552, 0.2552, 0.256]]}}, "values": {"formation_energy_eV_per_atom": -0.018, "energy_above_hull_meV_per_atom": 16, "cohesive_energy_eV_per_atom": 2.02, "band_gap_eV": 0.0, "states_at_fermi_level_per_eV_per_atom": 0.53, "unenhanced_sommerfeld_coefficient_mJ_per_K2_per_mol_of_atoms": 1.25, "density_g_per_cm3": 2.12, "volume_Å3_per_atom": 23.18, "magnetic_order": "none", "dimensions_of_bonding": 3, "is_polar": false, "nearest_neighbours_Å": {"Mg–Mg": 3.04, "Sc–Mg": 3.13, "Y–Mg": 3.2}, "neighbours": {"Y": "12 Mg (8 at 3.20 and 4 at 3.45 Å)", "Sc": "12 Mg (8 at 3.13 and 4 at 3.45 Å)", "Mg1": "12 Mg (8 at 3.11 and 4 at 3.45 Å)", "Mg2 and Mg3": "12 Mg (8 at 3.04 to 3.08 and 4 at 3.45 Å)", "Mg4": "8 Mg at 3.17 Å, 2 Y at 3.45 Å and 2 Sc at 3.45 Å", "Mg5": "10 Mg at 3.04 to 3.51 Å, 1 Sc at 3.13 Å and 1 Y at 3.20 Å"}, "lowest_mixture_of_other_formulas": [{"formula": "ScMg7", "space_group": "I4/mmm", "share_of_atoms": 0.5, "formation_energy_eV_per_atom": -0.017, "structure_is_from": "Alexandria"}, {"formula": "Y2Mg7", "space_group": "Cmcm", "share_of_atoms": 0.281, "formation_energy_eV_per_atom": -0.092, "structure_is_by_analogy": true}, {"formula": "Mg", "share_of_atoms": 0.219}], "energy_above_that_mixture_meV_per_atom": 16}, "notes_on_the_results": {"notes": ["The relaxed crystal is itself among the listed phases, one from Alexandria.", "No lower state came from starting with parallel or opposed spins. The first, coarse run had moments, which died in the relaxation."]}, "run_times": {"relaxation_and_ground_state": ["The learned potential PET-MAD, first guess at the structure, which DFT may not use (16 atoms): 10 s on 4 vCPUs (Intel Xeon).", "r²SCAN single point, 5 runs (16 atoms): from 13 s (5×5×5 k-mesh, light settings) to 21 s (36 k-points, spin-polarised) on 4 vCPUs (AMD EPYC), summing to 75 s.", "r²SCAN single point, 7 runs: from 6 s (16 atoms, 5×5×5 k-mesh, spin-polarised, light settings) to 30 s (32 atoms, 48 k-points, spin-polarised, light settings) on 16 vCPUs (AMD EPYC), summing to 2.0 min.", "r²SCAN relaxation, 2 runs (16 atoms, 96 k-points, spin-polarised, 6 steps): 18 to 21 s each on 16 vCPUs (AMD EPYC).", "r²SCAN single point with band energies (16 atoms, 128 k-points, bands at 88 k-points): 13 s on 16 vCPUs (AMD EPYC).", "Together these used 51 vCPU-minutes."]}}